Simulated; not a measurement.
{"material": "amorphous SiO₂/largely crystalline HfO₂ with an oxide layer of 50% Li and 50% Sc", "family": "dipole layers between amorphous silica and largely crystalline hafnia", "design": {"dopant": "Sc", "codopant": "Li", "share": 50}, "added_cations_1e14_per_cm2": {"Li": 3.63, "Sc": 3.63}, "method": "Learned potentials made this structure. NEP89 quenched the two films, and PET-MAD relaxed them, and then, with every mass set to 25 u, melted the middle of the stack at 5000 K, held it at 3200 K for 4.5 ps, cooled it to 1400 K in 9 ps and then to 100 K, and relaxed it. r²SCAN at 500 eV (PAW, Γ point, dipole correction) then relaxed it for up to 12 steps, towards 0.12 eV/Å. Atoms tagged 0 stayed where the potentials put them, and those tagged 2 moved as one body. The undoped stacks' and crystalline oxides' values were calculated beforehand in the DFT code, with the same PAW files. A threshold shift is the vacuum step of a blank, which is the same stack with a layer of HfO₂, less this stack's.", "check_against_measurements": "This method missed its check: for six elements, differences between mean shifts were 0.32 V off, where 0.25 was allowed and predicting no change gives 0.44. That supports a large change's direction, and not its size. The other quantities are unchecked. No measured shift was compared for Li. Measured with Sc alone, in other stacks: −0.05 V for a whole film of its oxide, with fixed charge taken out (Adachi et al., ECS Transactions 11(4), 157, 2007).", "limits": "There is no silicon channel, gate metal or fixed charge, and the layer was put at the interface by hand. The potentials have no explicit long-range electrostatics. PET-MAD's energies favour large dipoles more than r²SCAN's do, so it probably exaggerates differences between layers. The slab's free faces can set its gap. The melt's height is fixed by an assumed volume for each oxide, which the added thickness mostly repeats.", "note": "This is one small glass. Its step scatters from glass to glass by 0.6 to 1.2 V, depending on the layer, so only the mean of many is a prediction. A state's shares are as the DFT code divides it among the atoms, and another division would give other shares.", "zero_of_the_shifts": "The blank only adds HfO₂ to HfO₂, which should shift nothing, yet its vacuum step lies 0.26 ± 0.05 V from that of the stack with no layer, for an unknown cause. So the zero of these shifts is unsure by about that much, and those from the blank were mostly more negative than the measured ones.", "threshold_shift_of_all_cells_V": {"mean": -0.654, "standard_error": 0.082, "cells": 128, "mean_from_the_stack_with_no_layer": -0.389}, "r2SCAN": {"vacuum_step_hafnia_less_silica_eV": -0.188, "slab_gap_eV": 3.887, "highest_filled_state_shares": {"O": 0.96, "Si": 0.0, "Hf": 0.04, "Sc": 0.0, "Li": 0.0}, "lowest_empty_state_shares": {"O": 0.37, "Si": 0.02, "Hf": 0.13, "Sc": 0.46, "Li": 0.02}, "threshold_shift_V": -1.305, "largest_force_left_eV_per_angstrom": 0.076, "dopants": {"Li": {"effective_coordination_number": 2.96, "oxygen_bond_angstrom": 2.003, "share_of_its_oxygens_on_Si": 0.23, "share_of_its_oxygens_on_Hf": 0.85}, "Sc": {"effective_coordination_number": 4.26, "oxygen_bond_angstrom": 2.031, "share_of_its_oxygens_on_Si": 0.24, "share_of_its_oxygens_on_Hf": 0.76}}, "Si_O_Si_bridges": 44, "oxygens_on_one_Si": 8, "O_O_bonds": 0}, "HSE06_on_that_structure": {"vacuum_step_hafnia_less_silica_eV": -0.262, "slab_gap_eV": 5.011}, "structure_from_the_learned_potentials": {"cell_angstrom": [10.5, 10.5, 28.0], "elements": "O Si Si O O Si Si O O Si O O Si O O O O O Si O O O O O O O O O Si O O Si O O O Si Si O O O Si O O O Si O O Si O O Si Si Si O Si O O O O Si O O Si Si Si O Si Si O O O O Hf Hf O Hf Hf O O O Hf Hf O O O O O O O O O O Hf O O O Hf Hf Hf O O O O O O Hf O Hf O O O O O O O O O Hf Hf Hf O O O Hf O O O Hf O O Hf Hf Hf O O Hf O O Hf O O Hf O Hf Sc Sc O Li O Sc O O O Li O Li O Li Sc O", "tags": "1000101111101001001100001010101011101111000010000101110001101010001001101211121122121222121222211212211122211212112222212111111212112122221111221111111111111111", "positions_angstrom": [[10.286, 0.085, 9.898], [2.773, 7.508, 5.984], [5.548, 6.995, 6.788], [3.584, 1.217, 7.729], [2.738, 0.658, 10.135], [3.217, 6.475, 8.494], [0.134, 4.997, 10.416], [2.027, 8.177, 12.108], [6.464, 1.244, 11.31], [6.353, 10.281, 10.503], [8.044, 2.343, 9.485], [2.497, 7.604, 7.583], [2.841, 0.86, 11.743], [8.548, 8.969, 5.826], [0.393, 4.509, 6.562], [0.51, 6.374, 11.143], [6.854, 7.806, 7.3], [10.115, 5.268, 8.925], [4.038, 0.851, 9.198], [6.649, 9.171, 11.59], [9.142, 8.653, 8.396], [6.147, 5.694, 6.026], [2.276, 0.732, 5.596], [8.913, 0.657, 7.363], [1.417, 4.017, 10.64], [10.33, 0.14, 5.219], [10.207, 3.848, 13.643], [8.212, 4.478, 7.27], [9.384, 3.321, 12.394], [4.796, 1.503, 5.446], [9.384, 4.393, 11.191], [2.027, 4.667, 6.516], [2.93, 6.8, 10.049], [9.628, 9.776, 12.418], [4.859, 2.154, 9.602], [0.05, 9.358, 8.816], [5.175, 3.71, 9.433], [2.729, 9.876, 19.179], [3.882, 10.46, 12.547], [2.989, 6.347, 14.757], [6.69, 4.342, 6.727], [7.545, 0.778, 5.102], [4.416, 7.71, 5.832], [2.776, 3.269, 6.106], [10.328, 0.417, 11.477], [5.593, 3.934, 7.869], [2.401, 5.958, 5.548], [9.656, 5.201, 7.378], [9.346, 6.672, 6.767], [7.757, 3.07, 12.42], [8.824, 0.057, 5.831], [2.873, 3.946, 11.35], [1.626, 7.463, 10.752], [0.973, 8.39, 9.649], [1.202, 10.078, 5.924], [2.55, 5.073, 8.004], [4.798, 6.534, 8.148], [3.055, 4.894, 12.673], [3.917, 4.406, 10.18], [6.364, 1.635, 5.86], [6.384, 3.961, 10.476], [6.475, 1.238, 7.442], [7.22, 2.642, 10.906], [3.366, 1.736, 6.213], [7.773, 1.135, 8.425], [0.888, 9.844, 7.514], [3.362, 4.859, 14.302], [8.456, 7.984, 7.092], [6.737, 3.186, 5.614], [3.098, 2.454, 11.956], [7.502, 10.368, 9.384], [1.851, 8.677, 5.33], [0.329, 3.445, 15.553], [4.558, 2.126, 22.472], [10.204, 7.186, 18.715], [8.076, 10.163, 18.377], [0.952, 5.503, 18.324], [2.807, 0.977, 22.896], [4.907, 4.49, 14.645], [6.3, 5.757, 19.424], [2.805, 10.043, 21.368], [6.31, 10.042, 21.367], [2.613, 8.954, 14.612], [4.558, 3.379, 20.89], [8.818, 3.616, 15.989], [6.31, 8.669, 22.837], [9.808, 8.668, 22.848], [8.069, 8.631, 20.885], [2.565, 3.686, 15.189], [2.806, 6.23, 22.897], [7.501, 6.617, 15.295], [4.558, 0.654, 21.081], [9.805, 4.788, 21.373], [8.057, 5.906, 21.077], [6.309, 0.977, 22.895], [2.705, 4.794, 19.137], [8.168, 6.503, 19.032], [4.557, 7.376, 22.468], [4.326, 9.963, 14.485], [1.05, 8.63, 20.885], [8.06, 3.381, 20.888], [3.846, 1.711, 17.667], [8.3, 1.6, 17.827], [6.229, 10.317, 19.169], [1.057, 0.657, 21.079], [2.804, 4.79, 21.375], [4.556, 5.904, 21.082], [0.996, 8.775, 18.676], [7.553, 0.781, 13.962], [6.309, 3.418, 22.843], [7.604, 8.13, 18.002], [8.06, 0.657, 21.076], [5.996, 8.852, 14.321], [9.883, 9.966, 19.2], [1.057, 3.379, 20.892], [2.804, 8.669, 22.836], [6.308, 6.228, 22.895], [8.06, 2.124, 22.47], [6.308, 4.79, 21.372], [6.64, 4.901, 16.067], [4.559, 8.629, 20.885], [0.944, 9.138, 16.788], [9.696, 4.899, 19.325], [4.4, 2.807, 16.087], [6.479, 2.766, 15.685], [7.777, 10.036, 16.372], [0.531, 3.454, 17.662], [8.059, 7.376, 22.468], [4.463, 1.371, 14.735], [9.803, 3.416, 22.846], [1.636, 7.48, 15.87], [6.527, 8.151, 16.219], [1.054, 7.377, 22.469], [0.134, 7.732, 14.526], [9.804, 6.225, 22.897], [9.808, 10.038, 21.37], [9.808, 0.973, 22.898], [1.055, 5.905, 21.081], [4.4, 10.473, 18.324], [5.391, 6.683, 16.874], [0.589, 5.674, 16.288], [8.237, 1.512, 15.694], [2.808, 3.419, 22.848], [1.057, 2.123, 22.474], [0.906, 9.12, 13.448], [8.984, 3.456, 18.096], [5.137, 4.235, 17.349], [1.94, 2.884, 19.095], [2.232, 7.12, 17.894], [7.647, 9.542, 13.205], [7.905, 5.161, 17.605], [4.983, 10.107, 9.622], [10.233, 1.574, 15.371], [9.428, 6.459, 15.209], [9.862, 1.91, 11.748], [3.244, 7.322, 13.172], [4.791, 9.548, 16.607], [6.187, 2.077, 13.665], [4.546, 5.746, 18.516], [1.327, 0.408, 12.212]]}, "structure_after_r2SCAN": {"cell_angstrom": [10.5, 10.5, 28.0], "elements": "O Si Si O O Si Si O O Si O O Si O O O O O Si O O O O O O O O O Si O O Si O O O Si Si O O O Si O O O Si O O Si O O Si Si Si O Si O O O O Si O O Si Si Si O Si Si O O O O Hf Hf O Hf Hf O O O Hf Hf O O O O O O O O O O Hf O O O Hf Hf Hf O O O O O O Hf O Hf O O O O O O O O O Hf Hf Hf O O O Hf O O O Hf O O Hf Hf Hf O O Hf O O Hf O O Hf O Hf Sc Sc O Li O Sc O O O Li O Li O Li Sc O", "tags": "1000101111101001001100001010101011101111000010000101110001101010001001101211121122121222121222211212211122211212112222212111111212112122221111221111111111111111", "positions_angstrom": [[10.294, 0.063, 9.907], [2.773, 7.508, 5.984], [5.548, 6.995, 6.788], [3.584, 1.217, 7.729], [2.744, 0.567, 10.116], [3.217, 6.475, 8.494], [0.142, 4.921, 10.403], [1.983, 8.124, 12.112], [6.452, 1.203, 11.288], [6.36, 10.245, 10.475], [8.047, 2.331, 9.489], [2.497, 7.604, 7.583], [2.835, 0.733, 11.733], [8.548, 8.969, 5.826], [0.393, 4.509, 6.562], [0.547, 6.28, 11.136], [6.854, 7.806, 7.3], [10.115, 5.268, 8.925], [4.041, 0.812, 9.189], [6.66, 9.109, 11.53], [9.142, 8.653, 8.396], [6.147, 5.694, 6.026], [2.276, 0.732, 5.596], [8.913, 0.657, 7.363], [1.402, 3.902, 10.585], [10.33, 0.14, 5.219], [10.191, 3.75, 13.666], [8.212, 4.478, 7.27], [9.377, 3.242, 12.405], [4.796, 1.503, 5.446], [9.402, 4.311, 11.193], [2.027, 4.667, 6.516], [2.931, 6.791, 10.044], [9.624, 9.673, 12.41], [4.859, 2.122, 9.592], [0.05, 9.358, 8.816], [5.168, 3.676, 9.433], [2.658, 9.562, 19.117], [3.861, 10.31, 12.525], [2.973, 6.083, 14.781], [6.69, 4.342, 6.727], [7.545, 0.778, 5.102], [4.416, 7.71, 5.832], [2.776, 3.269, 6.106], [10.321, 0.334, 11.502], [5.593, 3.934, 7.869], [2.401, 5.958, 5.548], [9.656, 5.201, 7.378], [9.346, 6.672, 6.767], [7.747, 3.021, 12.423], [8.824, 0.057, 5.831], [2.848, 3.824, 11.32], [1.606, 7.426, 10.744], [0.933, 8.333, 9.636], [1.202, 10.078, 5.924], [2.55, 5.073, 8.004], [4.798, 6.534, 8.148], [2.992, 4.756, 12.657], [3.897, 4.346, 10.179], [6.364, 1.635, 5.86], [6.376, 3.926, 10.476], [6.475, 1.238, 7.442], [7.209, 2.606, 10.911], [3.366, 1.736, 6.213], [7.773, 1.135, 8.425], [0.888, 9.844, 7.514], [3.329, 4.605, 14.278], [8.456, 7.984, 7.092], [6.737, 3.186, 5.614], [3.094, 2.337, 11.93], [7.513, 10.356, 9.363], [1.851, 8.677, 5.33], [0.34, 3.1, 15.531], [4.475, 1.794, 22.414], [10.143, 6.877, 18.663], [8.019, 9.863, 18.322], [0.888, 5.212, 18.277], [2.724, 0.646, 22.838], [4.878, 4.222, 14.565], [6.206, 5.507, 19.361], [2.722, 9.711, 21.311], [6.228, 9.71, 21.309], [2.585, 8.722, 14.622], [4.475, 3.047, 20.832], [8.894, 3.26, 15.983], [6.227, 8.337, 22.779], [9.725, 8.336, 22.79], [7.986, 8.299, 20.827], [2.552, 3.396, 15.124], [2.723, 5.898, 22.839], [7.478, 6.36, 15.23], [4.475, 0.322, 21.023], [9.722, 4.456, 21.315], [7.974, 5.575, 21.019], [6.226, 0.645, 22.837], [2.622, 4.508, 19.112], [8.084, 6.182, 18.966], [4.474, 7.044, 22.411], [4.323, 9.692, 14.44], [0.967, 8.298, 20.827], [7.977, 3.049, 20.83], [3.853, 1.356, 17.595], [8.272, 1.29, 17.78], [6.169, 9.994, 19.108], [0.974, 0.326, 21.022], [2.722, 4.458, 21.317], [4.474, 5.572, 21.024], [0.921, 8.475, 18.626], [7.502, 0.61, 13.906], [6.226, 3.086, 22.785], [7.578, 7.836, 17.925], [7.977, 0.325, 21.019], [6.006, 8.624, 14.241], [9.81, 9.652, 19.15], [0.974, 3.047, 20.835], [2.721, 8.338, 22.779], [6.225, 5.897, 22.838], [7.977, 1.792, 22.413], [6.225, 4.459, 21.314], [6.464, 4.758, 16.039], [4.476, 8.297, 20.827], [0.84, 8.838, 16.735], [9.615, 4.598, 19.259], [4.384, 2.516, 16.074], [6.46, 2.574, 15.735], [7.76, 9.76, 16.288], [0.521, 3.151, 17.621], [7.976, 7.044, 22.41], [4.531, 1.08, 14.73], [9.72, 3.084, 22.789], [1.561, 7.196, 15.83], [6.533, 7.906, 16.139], [0.971, 7.045, 22.412], [0.113, 7.498, 14.426], [9.722, 5.893, 22.84], [9.725, 9.706, 21.313], [9.725, 0.641, 22.84], [0.972, 5.573, 21.024], [4.346, 10.124, 18.276], [5.385, 6.412, 16.804], [0.539, 5.394, 16.237], [8.215, 1.26, 15.654], [2.725, 3.087, 22.79], [0.974, 1.792, 22.417], [0.867, 9.018, 13.524], [8.921, 3.158, 18.034], [4.934, 4.015, 17.312], [1.812, 2.591, 19.059], [2.183, 6.831, 17.854], [7.643, 9.362, 13.167], [7.797, 4.824, 17.542], [5.002, 10.073, 9.575], [10.228, 1.244, 15.227], [9.432, 6.078, 14.986], [9.832, 1.821, 11.774], [3.074, 7.036, 13.148], [4.772, 9.215, 16.551], [6.136, 1.899, 13.672], [4.423, 5.505, 18.503], [1.32, 0.319, 12.219]]}, "run_times": ["melt and quench of 2 cells with the learned potential PET-MAD, 64 runs (160 atoms): 2,253 to 5,041 s each on 4 vCPUs (AMD EPYC, Intel Xeon).", "r²SCAN relaxation, 128 runs (160 atoms): 98 to 742 s each on 16 vCPUs (AMD EPYC, Intel Xeon).", "HSE06 single point, 4 runs (160 atoms): 437 to 565 s each on 16 vCPUs (AMD EPYC)."]}